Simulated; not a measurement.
{"formula": "CrSnSe2", "space_group": "R-3m", "property": "orbital make-up of the electronic states", "method": {"name": "r²SCAN, with Löwdin's projections of the states", "program": "our DFT code", "known_error": "In our tests on 61 crystals, our DFT code and VASP agreed within 0.05 eV on a centre and 1 point on a share nine times in ten, but another choice of orbitals often changes a share by 10 to 60% of itself, and typically moves a centre by 0.1 eV, or by 0.3 for an early metal's d and 0.7 for a metal's p."}, "notes": ["Our DFT code projects the states on free atoms' orbitals, made orthogonal by Löwdin's method, and our own script averages over energy, so counts and shares are approximate.", "A shell's centre is the mean energy of the middle 80% of its filled states, over all its element's atoms, and its marks are the means around their 10% and 90% points. Its count includes its share of the bonds, so a formally empty shell has one too.", "Energies are from the Fermi level, and states are counted down to −17 eV. A shell may have gaps between its marks, so its centre is a mean and needn't be a level. Weight in a distant band can pull a mark far out, and the centre too.", "Densities of states are of both spins, and are converged to about 5%, except beside narrow peaks and in dips. Those at the Fermi level are averaged over about 0.1 eV, so beside a steep edge they take in its tail.", "The rest of the states lies in shells that aren't named, such as most elements' outer s, or in no orbital, as between the atoms. Most metals' empty p shells aren't projected on, so their neighbours' counts and shares take in part of that weight.", "These states are calculated without spin–orbit coupling, which would split Se 4p and Sn 5p.", "The remaining notes are on the crystal's structure and ground state.", "Without a U, r²SCAN can turn an insulating sulfide or selenide with moments into a metal, as r²SCAN did GaV₄S₈ in our tests, though most such metals had no gap in HSE06 either.", "r²SCAN can give a metal moments that are too large, or that the real one lacks, and can choose the wrong order."], "caution": "The crystal's structure or ground state is in some doubt; see the notes after the results.", "values": {"filled_shells": {"Cr 3d": {"electrons_per_atom": 4.8, "centre_eV": -2.19, "lower_mark_eV": -5.0, "upper_mark_eV": -0.8}, "Sn 5s": {"electrons_per_atom": 1.8, "centre_eV": -6.42, "lower_mark_eV": -8.5, "upper_mark_eV": -1.8}, "Sn 5p": {"electrons_per_atom": 2.0, "centre_eV": null, "lower_mark_eV": null, "upper_mark_eV": -0.6}, "Se 4p": {"electrons_per_atom": 4.6, "centre_eV": -3.0, "lower_mark_eV": -5.2, "upper_mark_eV": -0.9}}, "states_at_the_fermi_level_per_eV_per_atom": 0.32, "mean_states_per_eV_per_atom_in_ranges_from_the_fermi_level": {"−1.5 to 0 eV": 0.7, "−0.3 to 0 eV": 0.31, "0 to 0.3 eV": 0.25, "0 to 1.5 eV": 0.2}, "shares_at_the_fermi_level_percent": {"Se 4p": 55, "Sn 5p": 26, "Cr 3d": 10, "Sn 5s": 7, "the rest": 3}, "states_at_the_fermi_level_per_eV_per_atom_of_its_element": {"Cr 3d": 0.13, "Sn 5s": 0.084, "Sn 5p": 0.33, "Se 4p": 0.35}}, "structure": {"cell": {"a": 3.562, "c": 26}, "sites": [["Cr", "3a", 0, 0, 0], ["Sn", "3b", 0, 0, 0.5], ["Se", "6c", 0, 0, 0.388]], "relaxed_in": "r²SCAN", "starting_structure": "a calculated one from the Alexandria database"}, "ground_state": {"method": "r²SCAN", "program": "our DFT code", "energy_above_hull_meV_per_atom": 81, "magnetic_order": "antiferromagnetic", "kind_of_order_is_decided_in_this_method": false}, "notes_on_the_results": {"notes": ["Part of Sn 5p lies far down, among the s bands, which pull its lower mark down to −8.3 eV, and can pull its centre too, which comes out at −2.76 eV, so neither is given as a value.", "Within 1.5 eV of the Fermi level the density of states, per eV and atom and averaged over about 0.1 eV, is highest (0.95) at −0.80 eV. Within 1.5 eV of the Fermi level it is lowest (0.13) at +0.75 eV.", "The remaining notes are on the crystal's structure and ground state.", "The magnetic order is undecided, since the lowest states are too close to rank with confidence.", "In its magnetic order, a distortion strains the crystal by up to 1.3% and shifts atoms by up to 0.04 Å, which is averaged out in the structure that is given."]}, "run_times": {"this_property": ["Our DFT code, r²SCAN single point with density of states (16 atoms, 10×10×10 k-mesh, 19×19×19 k-mesh for the density of states, spin-polarised): 20 min on 16 vCPUs (AMD EPYC)."]}}